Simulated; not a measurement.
{"formula": "InGaN2", "space_group": "I-42d", "property": "point defect", "of": {"defect": "Ga on In's site"}, "method": {"name": "r²SCAN supercell at one k-point, searched from several starting structures in PBEsol, corrected for its size, and set against HSE06's band edges", "program": "VASP 6.6.1, with our DFT code for the band edges and the permittivity, and pydefect 0.10.1 for the correction", "known_error": "This sort of defect wasn't checked systematically, but donors' levels deeper than 0.1 eV were 0.4 eV from measured ones on average, and anion vacancies' 0.6 eV; formation energies were 0.5 eV off for Schottky and Frenkel pairs, nearly all in halides, and a like calculation of neutral oxygen vacancies was 0.8 eV off."}, "notes": ["Charges from +2 to −2 were calculated, in a supercell of 64 atoms whose images lie 9.5 Å apart. There, at one mean-value k-point, away from Γ, VASP relaxed 16 defect structures with PBEsol, and then, with r²SCAN, the best at each charge that the defect held. A relaxation stops, often at its first step in the second functional, once it is predicted to gain under 4 meV more in the first or 8 meV in the second, and that gain is counted. One that runs out of steps may have up to 50 meV left. The size correction (after Kumagai and Oba) uses a static permittivity of 12.0 to 12.3 by axis.", "An electron that might trap itself beside it wasn't sought. Only the nearest neighbours are listed, so longer bonds may be left out."], "caution": "Some of these results are doubtful; see the notes after them.", "values": {"host_band_gap_eV": 1.5, "stable_charges": [0], "transition_levels": [], "formation_energy_with_fermi_level_at_valence_band_top_eV": {"0": 0.17}, "formation_energy_with_fermi_level_in_mid_gap_eV": 0.17, "growth_for_these_energies": {"chemical_potentials_from_elements_at_0_K_eV": {"Ga": -1.11, "In": 0.0}, "in_equilibrium_with": ["the phases into which the crystal would decompose, in its place", "elemental In", "solid GaN from the Materials Project", "solid InN from the Materials Project"]}}, "structure": {"cell": {"a": 4.771, "c": 9.364}, "sites": [["In", "4a", 0, 0, 0], ["Ga", "4b", 0, 0, 0.5], ["N", "8d", 0.2863, 0.25, 0.125]], "relaxed_in": "r²SCAN", "starting_structure": "a calculated one from the Alexandria database"}, "ground_state": {"method": "r²SCAN", "program": "our DFT code", "energy_above_hull_meV_per_atom": 33, "magnetic_order": "none"}, "notes_on_the_results": {"notes": ["Aligned by the mean electrostatic potential, HSE06's valence-band top lies 0.52 eV below r²SCAN's, and its conduction-band bottom 0.20 eV above r²SCAN's, whose gap is 0.78 eV with the supercell's settings. Unless it is said below, a deep level stays put while those edges move, so its depth changes by that edge's shift.", "The defect is neutral at every Fermi level, with no level in the gap.", "At a charge of 0, it has 4 N at 1.99 Å, where In had 4 N at 2.16 Å.", "By these energies the crystal can't form from N₂ at 1000 K and 1 bar (−1.03 eV for N), so, of the growths that its competing phases allow, the one that needs the least of that gas is taken, whether or not it is the best. These energies put the crystal 33 meV per atom above its competing phases of other formulas, so it is taken as level with them, which narrows the chemical potentials' range or fixes them.", "With the Fermi level at the valence-band top, the formation energy is 1.80 eV at a charge of +2. By these runs that charge is never stable, and in a larger cell the defect may not keep it.", "The remaining notes are on the crystal's structure and ground state.", "At its size, the gap in r²SCAN is typically 20 to 40% too narrow, by our tests, and can be under half the real one."]}, "run_times": {"this_property": ["Our DFT code, r²SCAN single point (8 atoms, 5×5×5 k-mesh): 7 s on 4 vCPUs (AMD EPYC).", "Our DFT code, HSE06 single point (8 atoms, 147 k-points): 8.5 min on 16 vCPUs (AMD EPYC).", "Our DFT code, r²SCAN single point with band energies (8 atoms, 6×6×6 k-mesh, bands at 4 k-points): 8 s on 4 vCPUs (AMD EPYC).", "Our DFT code, r²SCAN DFPT Γ-point phonons, permittivity and Born charges with their ground state (8 atoms, 400 k-points, further k-points of its own for the field's response): 30 s on 16 vCPUs (AMD EPYC).", "pydefect, finite-size charge corrections, 13 runs: 2 to 3 s each on 4 vCPUs, summing to 32 s.", "Its runs, timed or not, include those on the perfect crystal, and any on an element, but not those behind its hull of competing phases."]}}